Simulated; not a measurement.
{"formula": "La2PtCu4Ga3", "space_group": "P-4m2", "property": "relaxed structure and formation energy", "method": {"name": "r²SCAN", "program": "dft", "known_error": "On alloys and other crystals with few anions or none in our tests, it missed measured formation enthalpies by 0.05 eV per atom and volumes by 1.5% on average. Its competing phases and elements may have used any of our builds. Put on one zero, their energies agreed within 0.13 meV per atom in nine of ten, but about one magnetic run in fifty ended in another state."}, "notes": ["A learned potential took the relaxation's first steps, and DFT finished it. No distortion of lower symmetry was looked for, except any that an order of spins or orbitals brings, so the crystal may be unstable against one.", "The values with spin–orbit coupling rest on a further run, with no atom moved. All the others leave it out.", "The hull is built from a list of measured and predicted phases of these elements, in the same method. Most of those were relaxed by a learned potential and then loosely by DFT, which in a few left the potential's cell as it was.", "In our tests the cohesive energies of 22 transition metals missed by 0.4 eV per atom on average, and a compound carries its elements' errors in proportion.", "The states at the Fermi level are averaged over about 0.1 eV.", "A label such as Cu1 counts that element's sites, in the structure's order.", "The formation energy is relative to double hcp La, fcc Pt, fcc Cu and α-Ga.", "Our list of phases has no other structure of this formula, so none was compared."], "structure": {"cell": {"a": 4.267, "c": 10.05}, "sites": [["La", "2g", 0, 0.5, 0.2455], ["Pt", "1a", 0, 0, 0], ["Cu", "1c", 0.5, 0.5, 0.5], ["Cu", "1d", 0, 0, 0.5], ["Cu", "2g", 0, 0.5, 0.8635], ["Ga", "1b", 0.5, 0.5, 0], ["Ga", "2g", 0, 0.5, 0.62]], "relaxed_in": "r²SCAN", "before_relaxation": {"source": "a calculated one from the Alexandria database", "space_group": "P-4m2", "cell": {"a": 4.268, "c": 10.267}, "sites": [["La", "2g", 0, 0.5, 0.2462], ["Pt", "1a", 0, 0, 0], ["Cu", "1c", 0.5, 0.5, 0.5], ["Cu", "1d", 0, 0, 0.5], ["Cu", "2g", 0, 0.5, 0.8616], ["Ga", "1b", 0.5, 0.5, 0], ["Ga", "2g", 0, 0.5, 0.6225]]}}, "values": {"formation_energy_eV_per_atom": -0.497, "energy_above_hull_meV_per_atom": 86, "cohesive_energy_eV_per_atom": 4.26, "band_gap_eV": 0.0, "states_at_fermi_level_per_eV_per_atom": 0.54, "unenhanced_sommerfeld_coefficient_mJ_per_K2_per_mol_of_atoms": 1.28, "density_g_per_cm3": 8.5, "volume_Å3_per_atom": 18.3, "magnetic_order": "none", "formation_energy_with_spin_orbit_eV_per_atom": -0.491, "band_gap_with_spin_orbit_eV": 0.0, "states_at_fermi_level_with_spin_orbit_per_eV_per_atom": 0.55, "dimensions_of_bonding": 3, "is_polar": false, "nearest_neighbours_Å": {"Cu–Ga": 2.45, "Pt–Cu": 2.54, "La–Cu": 3.21}, "neighbours": {"La": "8 Cu (4 at 3.21 and 4 at 3.33 Å), 2 Pt at 3.26 Å and 6 Ga (2 at 3.26 and 4 at 3.31 Å)", "Pt": "4 Cu at 2.54 Å, 4 Ga at 3.02 Å and 4 La at 3.26 Å [distorted cuboctahedron]", "Cu1 and Cu2": "4 Ga at 2.45 Å, 4 Cu at 3.02 Å and 4 La at 3.33 Å", "Cu3": "3 Ga (1 at 2.45 and 2 at 2.54 Å), 2 Pt at 2.54 Å and 4 La at 3.21 Å", "Ga1": "4 Cu at 2.54 Å, 4 Pt at 3.02 Å and 4 La at 3.26 Å [distorted cuboctahedron]", "Ga2": "5 Cu at 2.45 Å and 4 La at 3.31 Å"}, "shortest_distances_of_other_pairs_Å": {"Ga–Ga": 3.86}, "lowest_mixture_of_other_formulas": [{"formula": "Cu", "share_of_atoms": 0.4}, {"formula": "LaGa2", "space_group": "P6/mmm", "share_of_atoms": 0.3, "formation_energy_eV_per_atom": -0.819, "structure_is_from": "the Materials Project"}, {"formula": "LaPtGa", "space_group": "Pnma", "share_of_atoms": 0.3, "formation_energy_eV_per_atom": -1.123, "structure_is_from": "the Materials Project"}], "energy_above_that_mixture_meV_per_atom": 86}, "notes_on_the_results": {"notes": ["No lower state came from starting with parallel or opposed spins."]}, "run_times": {"relaxation_and_ground_state": ["The learned potential PET-MAD, first guess at the structure, which DFT may not use (10 atoms): 12 s on 4 vCPUs (AMD EPYC).", "r²SCAN single point, 8 runs (10 atoms): from 14 s (64 k-points, spin-polarised) to 43 s (192 k-points, spin-polarised, light settings) on 4 vCPUs, summing to 3.6 min.", "r²SCAN single point, 4 runs (20 atoms, spin-polarised, light settings): from 18 s (98 k-points) to 33 s (96 k-points) on 16 vCPUs, summing to 1.8 min.", "r²SCAN relaxation (10 atoms, 216 k-points, 5 steps): 36 s on 4 vCPUs (AMD EPYC).", "r²SCAN single point with band energies (10 atoms, 256 k-points, bands at 126 k-points): 11 s on 16 vCPUs (AMD EPYC).", "r²SCAN single point with density of states (10 atoms, 147 k-points, 1,176-point k-mesh for the density of states): 39 s on 4 vCPUs (Intel Xeon).", "r²SCAN+SOC single point with density of states (10 atoms, 147 k-points, 1,176-point k-mesh for the density of states): 43 s on 16 vCPUs (AMD EPYC).", "Together these used 64 vCPU-minutes."]}}